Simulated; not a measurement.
{"formula": "CuAlTe2", "space_group": "I-42d", "property": "relaxed structure and ground state", "method": {"name": "vdW-DF-cx", "program": "VASP 6.6.1", "in_general": "The crystal is relaxed with density functional theory in VASP, a plane-wave PAW code, using vdW-DF-cx, a nonlocal van der Waals functional, with spin. DFT starts from a learned potential's guess (PET-MAD or PET-OMat) where that lies near the starting structure, and from the starting structure too where the guess goes far. A few collinear magnetic orders are tried wherever a moment survives, and the relaxation keeps the starting symmetry unless such an order lowers it. All this is at 0 K, for perfectly ordered crystals, without zero-point energy, spin–orbit coupling or a Hubbard U. VASP gives the energies, forces and stresses, and our own optimiser moves the atoms and the cell, with the stress corrected for the finite cutoff.", "caveats": ["Spin–orbit coupling, which is left out, may narrow this gap. In our tests on 257 tellurides, pooled over methods from PBE and r²SCAN to hybrids and G₀W₀, it took 0.2 eV off the gap in the median, and up to 0.6."]}, "structure": {"cell": {"a": 6.029, "c": 11.978}, "sites": [["Cu", "4a", 0, 0, 0], ["Al", "4b", 0, 0, 0.5], ["Te", "8d", 0.2389, 0.25, 0.125]], "relaxed_in": "vdW-DF-cx", "starting_structure": "a calculated one from the Materials Project", "before_relaxation": {"space_group": "I-42d", "cell": {"a": 6.035, "c": 12.012}, "sites": [["Cu", "4a", 0, 0, 0], ["Al", "4b", 0, 0, 0.5], ["Te", "8d", 0.2416, 0.25, 0.125]]}}, "values": {"volume_Å3_per_atom": 27.21, "density_g_per_cm3": 5.27, "formation_energy_eV_per_atom": -0.281, "band_gap_eV": 1.15, "least_direct_gap_eV": 1.15, "magnetic_order": "none"}, "measured": ["Measured at an unlisted temperature: a = 5.976 Å and c = 11.804 Å (Hahn et al., Zeitschrift für anorganische und allgemeine Chemie 271, 153, 1953; COD 1542203). The relaxed volume is 3.3% larger. Only the cell is compared, since that entry's coordinates are uncertain."], "notes_on_the_results": {"notes": ["Relaxed CuAlTe₂: space group I-42d, 8 atoms in the primitive cell, 27.21 Å³ per atom, 5.27 g/cm³", "Neighbours: Cu has 4 Te at 2.57 Å [CuTe₄ tetrahedron]. Al has 4 Te at 2.64 Å [AlTe₄ tetrahedron]. Te has 2 Cu at 2.57 Å and 2 Al at 2.64 Å.", "Formation energy: −0.281 eV per atom, from fcc Cu (space group Fm-3m), fcc Al (space group Fm-3m) and trigonal Te (space group P3_121).", "Magnetism: no moments survive from a start with parallel spins.", "Band gap (vdW-DF-cx): 1.15 eV, direct, at Γ. Spin–orbit coupling, which is left out, may narrow this gap. In our tests on 257 tellurides, pooled over methods from PBE and r²SCAN to hybrids and G₀W₀, it took 0.2 eV off the gap in the median, and up to 0.6."]}, "run_times": {"this_calculation": ["VASP, vdW-DF-cx single point, 2 runs (8 atoms): 20 s (5×5×5 k-mesh) and 36 s (3×3×3 k-mesh, spin-polarised, light settings) on 16 vCPUs (AMD EPYC).", "The learned potential PET-OMat, finite-difference Hessian to precondition DFT's relaxation (8 atoms): 10 s on 4 vCPUs (Intel Xeon).", "VASP, vdW-DF-cx relaxation (8 atoms, 3×3×3 k-mesh, 3 steps): 52 s on 16 vCPUs (AMD EPYC).", "VASP, vdW-DF-cx single point with band energies (8 atoms, 75 k-points, bands at 69 k-points): 59 s on 16 vCPUs (AMD EPYC).", "Together these used 45 vCPU-minutes."]}}